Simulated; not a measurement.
{"formula": "LaNi2Cu", "space_group": "R3m", "property": "plasma frequency and Fermi velocity", "method": {"name": "r²SCAN", "program": "The DFT code and BoltzTraP2 26.3.1", "known_error": "In our tests on 28 metals, its plasma frequencies missed the measured ones by 13% in the median and were mostly too high, most of all in the magnets Fe and FeSn, at 1.7 and 2.6 times the measured."}, "notes": ["BoltzTraP2 interpolated the bands from 366 irreducible k-points. The sums over the Fermi surface are at 300 K, without spin–orbit coupling. The plasma frequency is Drude's, unscreened. All electrons are taken to have one mean free path λ, which isn't calculated. Correlations that make electrons heavier are left out."], "caution": "The crystal's structure or ground state is in some doubt; see the notes after the results.", "values": {"plasma_frequency_eV": 4.15, "rms_fermi_velocity_1e5_m_per_s": 4.13, "resistivity_times_mean_free_path_1e-16_ohm_m2": 12.1, "lowest_plasma_frequency_eV": 3.06, "highest_plasma_frequency_eV": 4.6, "resistivity_times_mean_free_path_along_best_axis_1e-16_ohm_m2": 9.86, "resistivity_times_mean_free_path_along_worst_axis_1e-16_ohm_m2": 22.1}, "structure": {"cell": {"a": 4.11, "c": 14.366}, "sites": [["La", "3a", 0, 0, 0], ["Ni", "3a", 0, 0, 0.1926], ["Ni", "3a", 0, 0, 0.5064], ["Cu", "3a", 0, 0, 0.8054]], "relaxed_in": "r²SCAN", "starting_structure": "a calculated one from the Alexandria database"}, "ground_state": {"method": "r²SCAN", "program": "dft", "energy_above_hull_meV_per_atom": 55, "magnetic_order": "none"}, "notes_on_the_results": {"notes": ["The plasma frequency is 4.60 eV in the ab plane and 3.06 along c, with a root mean square of 4.15. On their own k-mesh, these sums have 0.68 states per eV and atom at the Fermi level.", "The resistivity times λ is 9.86 × 10⁻¹⁶ Ω m² in the ab plane and 22.1 along c, with a harmonic mean of 12.1.", "The remaining notes are on the crystal's structure and ground state.", "Another structure of this formula, one from Alexandria in space group R-3m, lies 41 meV per atom below the crystal."]}, "run_times": {"this_property": ["r²SCAN single point with band energies, 3 runs (4 atoms, 675 k-points): from 23 s (bands at 146 k-points) to 29 s (bands at 320 k-points) on 4 vCPUs (Intel Xeon), summing to 80 s.", "BoltzTraP2, band interpolation and Boltzmann transport, 2 runs (4 atoms, 4 bands): 4 s (146 irreducible k-points) and 5 s (366 irreducible k-points) on 4 vCPUs (AMD EPYC).", "Together these used 5.9 vCPU-minutes."]}}